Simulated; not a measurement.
{"formula": "K6CoSe4", "space_group": "P6_3mc", "property": "electric field gradients and quadrupole couplings", "method": {"name": "r²SCAN+rVV10", "program": "dft", "known_error": "In our tests on 74 crystals, none a known magnet or with a U, 83 quadrupole couplings lay typically 10% from the measured ones, but small ones can be far off, and in four salts with nearly degenerate d orbitals Fe's Mössbauer splittings were mostly 1.6 to 3 times too large."}, "notes": ["The gradients are for atoms at rest. Vzz is the tensor's principal value of largest size. A coupling is the size of eQVzz/h, for the isotope's tabulated quadrupole moment Q (Stone, IAEA, INDC(NDS)-0833, 2021). A site's number counts its element's sites in the structure's order.", "The gradients are those of the magnetic state, whose order, uneven filling of the orbitals or slight distortion can give a site a gradient or an asymmetry that the structure's symmetry forbids. Where it makes a site's atoms differ, the largest is given. An NQR line leaves out the hyperfine field of that order, which would split it.", "The remaining notes are on the crystal's structure and ground state.", "Without a U, the gap in r²SCAN+rVV10 of a compound with moments on an open d shell can be several times too narrow.", "r²SCAN+rVV10 can choose the wrong magnetic order, or give one to a crystal that really has none."], "structure": {"cell": {"a": 10.106, "c": 7.803}, "sites": [["K", "6c", 0.147, 0.853, 0], ["K", "6c", 0.4736, 0.5264, 0.3174], ["Co", "2b", "1/3", "2/3", 0.7021], ["Se", "2b", "1/3", "2/3", 0.0201], ["Se", "6c", 0.198, 0.802, 0.6028]], "relaxed_in": "r²SCAN+rVV10", "starting_structure": "a calculated one from the Materials Project"}, "values": {"sites": {"K1": {"Vzz_1e21_V_per_m2": 1.79, "asymmetry": 0.73, "isotope": "39K", "quadrupole_coupling_size_MHz": 2.61, "highest_NQR_line_MHz": 1.41}, "K2": {"Vzz_1e21_V_per_m2": -1.88, "asymmetry": 0.16, "isotope": "39K", "quadrupole_coupling_size_MHz": 2.74, "highest_NQR_line_MHz": 1.38}, "Co": {"Vzz_1e21_V_per_m2": -0.49, "asymmetry": 0.0, "Vzz_axis": "along c (towards a neighbouring Se)", "isotope": "59Co", "quadrupole_coupling_size_MHz": 5.03, "highest_NQR_line_MHz": 1.08}, "Se1": {"Vzz_1e21_V_per_m2": 8.15, "asymmetry": 0.0}, "Se2": {"Vzz_1e21_V_per_m2": 10.2, "asymmetry": 0.15}}}, "ground_state": {"method": "r²SCAN+rVV10", "program": "dft", "energy_above_hull_meV_per_atom": 0, "magnetic_order": "antiferromagnetic"}, "notes_on_the_results": {"notes": ["By Löwdin's projections, Co's d orbitals hold 7.47 electrons, and dxy + dx²−y² − (dxz + dyz)/2 − dz² is −0.02, with z along the axis of Vzz. These counts move charge from anions to cations, so they compare only between sites with like neighbours, and to about 0.03 electron. A positive imbalance makes Vzz more positive, but uneven p orbitals, which aren't counted, often outweigh it."]}, "run_times": {"this_property": ["r²SCAN+rVV10 single point with electric field gradients (22 atoms, 80 k-points, spin-polarised): 78 s on 16 vCPUs (AMD EPYC).", "r²SCAN+rVV10 single point (22 atoms, 80 k-points, spin-polarised): 3.7 min on 16 vCPUs (Intel Xeon).", "Together these used 80 vCPU-minutes."]}}